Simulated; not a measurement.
{"series": "cyclo[CCHCH(O)CH2CH2CH]* → cyclo[CCCH2CH2CH(O)CH]* + H*, on the clean faces of conductors", "what_changes": "the face", "about": "These values are gathered from the members' own records, and the series may have further members that aren't given here. A pair of members is compared in the methods that have both. The methods disagree on it if two put it in opposite orders, each by more than any stated margin, and it's otherwise too close to tell if one is within that margin. Signs are counted likewise. A percentage is null where the mean size is within the margin. Agreement between methods doesn't show that they're right.", "quantities": [{"quantity": "the reaction's energy, in eV", "methods_and_checks": ["Plane-wave PAW DFT. rev-vdW-DF2 made the structures and vibrations, from starts that learned potentials proposed, and r²SCAN+rVV10, optB88-vdW and RPBE are single points on those structures. optB88-vdW is close kin to rev-vdW-DF2, so their agreement shows little, and RPBE has no dispersion, so it binds large fragments too weakly. A star marks what is adsorbed. Each fragment is alone in its cell on a clean face, where a film that grows is crowded and rough. Energies are electronic, with no zero-point energy unless they say so. Against 9 binding energies of H, O and small molecules on Ru, Rh and Ir, derived from measurements, the mean absolute error was 0.33 eV (29% of the mean size) in rev-vdW-DF2, 0.49 (43%) in r²SCAN+rVV10, 0.33 (29%) in optB88-vdW and 0.29 (25%) in RPBE. In rev-vdW-DF2, all of them were too strong. RPBE's error is mostly that of NH₃ and two alkanes, which it binds too weakly or not at all. In rev-vdW-DF2, 7 differences between them of over 0.2 eV (0.61 on average) were 25% off, and 100% had the right sign. So rev-vdW-DF2 missed our pass mark (0.2 eV and 25%, with differences under 50% off and 85% right in sign). Trends between faces are barely tested. No measured case had a halogen, a precursor or a large ligand, or was on Mo or a compound."], "members": [{"member": "Ru(0001)", "rev-vdW-DF2": -0.2, "r²SCAN+rVV10": -0.3, "optB88-vdW": -0.05, "RPBE": -0.07}, {"member": "W(110)", "rev-vdW-DF2": -0.91, "r²SCAN+rVV10": -1.08, "optB88-vdW": -0.86, "RPBE": -0.91}], "agreement": {"margin": 0.05, "all methods but RPBE": {"on_each_member's_sign": {"agree": 1, "disagree": 0, "too_close_to_tell": 1}, "on_each_pair's_order": {"agree": 1, "disagree": 0}}, "all methods": {"on_each_member's_sign": {"agree": 1, "disagree": 0, "too_close_to_tell": 1}, "on_each_pair's_order": {"agree": 1, "disagree": 0}}, "r²SCAN+rVV10 against rev-vdW-DF2": {"on_each_member's_sign": {"agree": 2, "disagree": 0}, "on_each_pair's_order": {"agree": 1, "disagree": 0}, "mean_difference": -0.135, "mean_absolute_difference_as_percent_of_the_mean_size": 24.3, "mean_absolute_difference_in_changes_between_members_as_percent_of_their_mean_size": 9.9}, "optB88-vdW against rev-vdW-DF2": {"on_each_member's_sign": {"agree": 1, "disagree": 0, "too_close_to_tell": 1}, "on_each_pair's_order": {"agree": 1, "disagree": 0}, "mean_difference": 0.1, "mean_absolute_difference_as_percent_of_the_mean_size": 18.0, "mean_absolute_difference_in_changes_between_members_as_percent_of_their_mean_size": 14.1}, "RPBE against rev-vdW-DF2": {"on_each_member's_sign": {"agree": 2, "disagree": 0}, "on_each_pair's_order": {"agree": 1, "disagree": 0}, "mean_difference": 0.065, "mean_absolute_difference_as_percent_of_the_mean_size": 11.7, "mean_absolute_difference_in_changes_between_members_as_percent_of_their_mean_size": 18.3}}}, {"quantity": "the barrier, as the rise from the reactants to the highest of them, the top and the products, in eV", "methods_and_checks": ["Plane-wave PAW DFT. rev-vdW-DF2 made the structures and vibrations, from starts that learned potentials proposed, and r²SCAN+rVV10, optB88-vdW and RPBE are single points on those structures. optB88-vdW is close kin to rev-vdW-DF2, so their agreement shows little, and RPBE has no dispersion, so it binds large fragments too weakly. A star marks what is adsorbed. Each fragment is alone in its cell on a clean face, where a film that grows is crowded and rough. Energies are electronic, with no zero-point energy unless they say so. Against 15 barriers of small molecules on Ru, Rh, Ir and NiAl, derived from measurements (three are those of functionals that match molecular beams, one of them RPBE), the mean absolute error was 0.41 eV (46% of the mean size) in rev-vdW-DF2, 0.50 (55%) in r²SCAN+rVV10, 0.35 (39%) in optB88-vdW and 0.16 (18%) in RPBE. On average rev-vdW-DF2 put the 7 from the gas 0.56 eV (77%) too low, the 5 splittings on the surface 0.29 eV (31%) too low and the 3 recombinations 0.28 eV (22%) too high. In rev-vdW-DF2, 29 differences between them of over 0.2 eV (0.87 on average) were 58% off, and 86% had the right sign. So rev-vdW-DF2 missed our pass mark (0.2 eV and 25%, with differences under 50% off and 85% right in sign). RPBE met it. Trends between faces are barely tested. No measured case had a halogen, a precursor or a large ligand, or was on Mo or a silicide."], "members": [{"member": "Ru(0001)", "rev-vdW-DF2": 0.44, "r²SCAN+rVV10": 0.42, "optB88-vdW": 0.53, "RPBE": 0.58}, {"member": "W(110)", "rev-vdW-DF2": 0.32, "r²SCAN+rVV10": 0.29, "optB88-vdW": 0.38, "RPBE": 0.35}], "agreement": {"margin": 0.05, "all methods but RPBE": {"on_each_member's_sign": {"agree": 2, "disagree": 0}, "on_each_pair's_order": {"agree": 1, "disagree": 0}}, "all methods": {"on_each_member's_sign": {"agree": 2, "disagree": 0}, "on_each_pair's_order": {"agree": 1, "disagree": 0}}, "r²SCAN+rVV10 against rev-vdW-DF2": {"on_each_member's_sign": {"agree": 2, "disagree": 0}, "on_each_pair's_order": {"agree": 1, "disagree": 0}, "mean_difference": -0.025, "mean_absolute_difference_as_percent_of_the_mean_size": 6.6, "mean_absolute_difference_in_changes_between_members_as_percent_of_their_mean_size": 8.3}, "optB88-vdW against rev-vdW-DF2": {"on_each_member's_sign": {"agree": 2, "disagree": 0}, "on_each_pair's_order": {"agree": 1, "disagree": 0}, "mean_difference": 0.075, "mean_absolute_difference_as_percent_of_the_mean_size": 19.7, "mean_absolute_difference_in_changes_between_members_as_percent_of_their_mean_size": 25.0}, "RPBE against rev-vdW-DF2": {"on_each_member's_sign": {"agree": 2, "disagree": 0}, "on_each_pair's_order": {"agree": 1, "disagree": 0}, "mean_difference": 0.085, "mean_absolute_difference_as_percent_of_the_mean_size": 22.4, "mean_absolute_difference_in_changes_between_members_as_percent_of_their_mean_size": 91.7}}}]}